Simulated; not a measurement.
{"formula": "(H3O)Ag(HSO4)2", "space_group": "P2_1/c", "property": "refractive index and optical absorption", "method": {"name": "r²SCAN+rVV10 by independent particles, moved to HSE06's gap, without excitons, local fields, phonons or spin–orbit coupling", "program": "dft", "known_error": "In our tests on 54 crystals with direct gaps over 1.2 eV, it missed the refractive index measured below the gap by 3% on average, while Abbe numbers were about a quarter too high, and absorption near the edge was often only half the measured."}, "notes": ["The remaining notes are on the crystal's structure and ground state.", "r²SCAN+rVV10 puts Cu's and Ag's filled d levels too high, so such a compound's gap is typically 0.8 to 1.5 eV too narrow, and can close."], "caution": "Some of these results are doubtful; see the notes after them.", "values": {"refractive_index_at_long_wavelengths": 1.6, "electronic_permittivity": 2.56, "refractive_index_at_589_nm": 1.61, "refractive_index_at_589_nm_by_polarisation": {"at 27° from a": 1.57, "along b": 1.61, "at 42° from c": 1.64}, "birefringence_at_long_wavelengths": 0.067, "birefringence_at_589_nm": 0.069, "abbe_number": 81, "onset_of_direct_absorption_at_1_per_μm_eV": 6.58, "onset_above_band_gap_eV": 0.98, "onset_of_direct_absorption_at_10_per_μm_eV": 8.65, "direct_absorption_at_589_nm_per_μm": 0, "efficiency_of_an_ideal_solar_cell_0.5_μm_thick_by_direct_absorption_percent": 0.0}, "structure": {"cell": {"a": 6.819, "b": 12.979, "c": 8.057, "beta": 104.53}, "sites": [["Ag", "4e", 0.1003, 0.0354, 0.2765], ["H", "4e", 0.1542, 0.7207, 0.9618], ["H", "4e", 0.3217, 0.224, 0.5356], ["H", "4e", 0.359, 0.572, 0.4801], ["H", "4e", 0.4463, 0.2037, 0.2021], ["H", "4e", 0.4728, 0.1696, 0.71], ["S", "4e", 0.0033, 0.6948, 0.6217], ["S", "4e", 0.3941, 0.5229, 0.2326], ["O", "4e", 0.0863, 0.1147, -0.0012], ["O", "4e", 0.0854, 0.6541, 0.795], ["O", "4e", 0.1398, 0.2194, 0.381], ["O", "4e", 0.1934, 0.7406, 0.5741], ["O", "4e", 0.2358, 0.0063, 0.5856], ["O", "4e", 0.2803, 0.5752, 0.357], ["O", "4e", 0.45, 0.2317, 0.633], ["O", "4e", 0.4621, 0.0987, 0.3022], ["O", "4e", 0.503, 0.0676, 0.8246]], "relaxed_in": "r²SCAN+rVV10", "starting_structure": "a calculated one from the Materials Project"}, "ground_state": {"method": "r²SCAN+rVV10", "program": "dft", "energy_above_hull_meV_per_atom": 1, "magnetic_order": "none"}, "notes_on_the_results": {"notes": ["Every transition is moved up by 1.57 eV, which makes the least direct gap 5.63 eV, as in HSE06. The band gap in HSE06 is 5.60 eV, and without phonons nothing is absorbed between the two.", "The transition across r²SCAN+rVV10's least direct gap, at Γ, is forbidden or nearly so: its Kane energy 2|p|²/m is under 0.01 eV. No transition at that point up to 3.0 eV higher has a mean Kane energy of 1 eV.", "Direct absorption that is under 1 per μm, but can still matter in a thick piece, begins at the least direct gap of 5.63 eV.", "Some polarisation reaches 1 per μm at 6.44 eV, and at 6.84 eV all of them do, a spread of 0.40 eV. The first polarisation lies along b and the last at 33° from a, 90° apart.", "Up to 13 eV, the mean ε₂, smoothed by 0.1 eV, has a peak of 3.3 at 11.8 eV.", "Spin–orbit coupling, which is left out, narrows the band gap by 0.08 eV, and may move the onsets by as much.", "The onsets share the error of HSE06's gap. In our tests on crystals other than halides to which it gave 4 to 6 eV, HSE06 missed 14 measured band gaps by 0.4 eV on average, nearly always too narrow, and 28 edges of absorption by as much, either way."]}, "run_times": {"this_property": ["HSE06 single point with band energies (68 atoms, 8 k-points, bands at 5 k-points): 41 s on 32 vCPUs (AMD EPYC).", "r²SCAN+rVV10 single point with independent-particle optics (68 atoms, 36 k-points, 18-point k-mesh for the optics, 346 bands, k·p interpolation between the k-points): 71 s on 16 vCPUs (AMD EPYC).", "r²SCAN+rVV10 single point with independent-particle optics (68 atoms, 36 k-points, 1 k-point for the optics, 103 empty bands): 51 s on 16 vCPUs (AMD EPYC).", "Together these used 54 vCPU-minutes."]}}